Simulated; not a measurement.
{"formula": "MgAg6Zn", "space_group": "P4/mmm", "property": "optical response and colour of a metal", "method": {"name": "r²SCAN", "program": "dft", "known_error": "In our tests on 21 metals, its reflectance near 633 nm missed the measured one by 4 percentage points in the median, but by 19 to 28 in copper, TiN and AuAl₂, and in an earlier test by 38 in VN."}, "notes": ["The spectrum is that of independent particles, without local fields or spin–orbit coupling. The free electrons' damping isn't calculated, but taken as 0.1 eV. The transitions between bands are smeared by 0.1 eV, and their lifetimes, which would smooth peaks and dips, are left out.", "A reflectance is a flat surface's at normal incidence, and the colour is that of its mirror reflection in daylight. They and ε are means over polarisations. The film is free-standing and has that mean ε, and the sunlight is AM1.5G. The sphere is far smaller than the wavelength, and a value for a range is a mean over photon energy. The dip is the lowest clear local minimum from 390 to 750 nm, and its place is only rough.", "r²SCAN puts the filled d bands of Ag too high, so any transitions from them begin too low, in a true metal by some tenths of an eV.", "The lowest plasmon is taken as the first energy at which ε₁ rises through zero with an ε₂ under 2, or under 5 if that zero is sharp."], "values": {"unscreened_plasma_energy_of_free_electrons_eV": 8.23, "polarisation_of_plasmon_and_onset": "none, as they are those of the mean ε", "lowest_plasmon_eV": null, "interband_onset_eV": null, "reflectance_percent": {"450 nm": 54, "550 nm": 89, "633 nm": 94, "650 nm": 94}, "permittivity_at_633_nm": {"ε1": -17, "ε2": 2.3}, "dip_in_reflectance": {"wavelength_nm": 410, "reflectance_percent": 50}, "interband_ε2": {"0.5 eV": 52, "0.75 eV": 13, "1 eV": 6.0, "1.25 eV": 3.3, "1.5 eV": 2.1, "2 eV": 1.4, "3 eV": 5.8, "5 eV": 3.4}, "plasmonic_quality_−ε1/ε2_at_633_nm": 7.2, "colour_CIELAB": {"L*": 94, "a*": -3, "b*": 25, "C*": 26}, "sunlight_absorbed_by_an_opaque_piece_percent": 13, "daylight_through_a_10_nm_film_percent": 57, "width_of_hyperbolic_range_eV": 0.0, "absorption_of_a_small_sphere_in_water_um2_per_um3": {"400 to 700 nm": 32, "700 to 1350 nm": 0.6}, "mean_interband_ε2_from_800_to_2500_nm": 10}, "structure": {"cell": {"a": 5.778, "c": 4.064}, "sites": [["Mg", "1a", 0, 0, 0], ["Ag", "2f", 0, 0.5, 0], ["Ag", "4k", 0.2535, 0.2535, 0.5], ["Zn", "1c", 0.5, 0.5, 0]], "relaxed_in": "r²SCAN", "starting_structure": "a calculated one from the Alexandria database"}, "ground_state": {"method": "r²SCAN", "program": "dft", "energy_above_hull_meV_per_atom": 12, "magnetic_order": "none"}, "notes_on_the_results": {"notes": ["The mean ε₁ first rises through zero at 7.21 eV, but with an ε₂ of 2.0 that is too damped to count as a plasmon. With such a loss a zero counts only if its width is under a fifth of its energy, and this one's width is 6.68 eV. The mean ε has no plasmon up to 23 eV. By axis, the lowest plasmons are: none under 8 eV (a zero at 7.22 eV is too damped) across c and 7.18 eV along c.", "Up to 8 eV, the mean ε₂ of the transitions between bands has a local peak of 6.9 at 3.2 eV. It is already over 1 at 0.3 eV, the lowest energy that is looked at, so no onset is given.", "Between 0.5 and 5 eV, a small sphere of it in water absorbs with its most prominent peak at 2.53 eV, where its cross-section for each volume is 64 μm² per μm³ and ε is −4.8 + 3.7i. By 5 eV that cross-section has risen further, to 118. The sphere's plasmon needs ε₁ near −3.5 and a small ε₂."]}, "run_times": {"this_property": ["r²SCAN single point with independent-particle optics (8 atoms, 432 k-points, 112 bands, k·p interpolation between the k-points): 39 s on 4 vCPUs (AMD EPYC)."]}}